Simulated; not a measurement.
{"material": "BaGe₆ on β-Ga₂O₃(001)", "family": "contacts to zinc oxide and gallium oxide", "design": {"semiconductor": "beta-Ga2O3", "face": "(001)", "contact": "BaGe6"}, "name": "BaGe₆ on β-Ga₂O₃(001)", "semiconductor": "beta-Ga2O3", "semiconductor_face": "(001)", "contact": "BaGe6", "contact_structure": "relaxed from COD 4341768", "contact_space_group": "Cmcm", "spin": "none, so any magnetic order is left out", "terminating_element": null, "segregated_element": null, "method": "Periodic cells of alternating semiconductor and contact, each with two interfaces and its own orientation of the contact, which takes the strain. The learned potential PET-MAD chose each cell's endings and arrangement. The DFT code then relaxed all but the semiconductor's middle in r²SCAN (PAW, 480 eV). A barrier joins r²SCAN's Fermi level to the bulk's HSE06 band edges through the electrostatic potential in that middle. It and the interface energy are means of the cell's two interfaces. The interface energy is against the bulk semiconductor and the strained contact, whose strain energy is the learned potential's, at the chemical potentials given, which are in the middle of any range that is left free, and against the pure element for any added atoms. That with no reservoir has each cell at the potentials that favour it least, of those that the two crystals allow. A relaxation has settled once its forces are under 0.12 eV/Å and the next step promises under 0.03 eV, or once they are under 0.35 eV/Å and two steps have gained under 0.03 eV.", "check_against_measurements": {"summary": "This method failed its comparison with measurements on such contacts. Against published electron barriers of 28 contacts on ZnO and β-Ga₂O₃, it was 0.57 eV off (root mean square), and 0.28 eV too low on average. The difference between two contacts was 0.75 eV off, which is worse than the 0.25 eV of predicting none, as it makes barriers vary with the metal far more than measured ones do. Compounds and interface energies are unchecked. That comparison came before the search was made to favour stoichiometric faces, and a rerun of most of its cases was still worse than predicting none. The calculated gaps of ZnO and β-Ga₂O₃ are only 2.50 and 4.19 eV, against a measured 3.35 (as quoted in Allen's thesis, University of Canterbury, 2008) and 4.88 (as quoted by Mock et al., Physical Review B 96, 245205, 2017), so hole barriers are probably too low. So these values are this method's, and aren't known to be a real contact's.", "properties": {}}, "notes": ["every interface is clean and at 0 K; the search lets the outer 3 to 4 Å of each crystal mix, which for a reactive metal can take up most or all of the contact, as that may be only 11 Å thick", "the search is short and can miss the lowest arrangement, and the barriers have no image lowering or band bending", "the k-mesh is shifted to leave out the zone's centre, so states at a band's very edge aren't sampled; a negative barrier means that the Fermi level lies in the band, and its size is rough", "in choosing the cells, any more or less O than a stoichiometric face has was priced at whichever end of the semiconductor's range of chemical potentials favours it least"], "caution": "Some of these results are doubtful; see the notes after them.", "electron_barrier_eV": -0.1, "hole_barrier_eV": 4.29, "hse06_band_gap_eV": 4.19, "interface_energy_J_per_m2": -0.57, "interface_energy_with_no_reservoir_J_per_m2": 0.5, "values_are": "means over the cells", "cells_without_a_result": 0, "barrier_standard_error_eV": 0.21, "barrier_standard_error_is": "from the difference between a cell's two interfaces", "chemical_potentials_against_the_elements_eV": {"Ga": -2.61, "O": -1.74, "Ba": -0.63, "Ge": -0.1}, "cells": [{"contact_face": "(001)", "contact_strains_percent": [6.8, 1.4], "area_angstrom2": 55.9, "formula": "Ba9Ga48Ge27O74", "electron_barrier_eV": -0.12, "hole_barrier_eV": 4.31, "interface_energy_J_per_m2": -0.34, "rough_electron_barriers_at_the_semiconductors_upper_and_lower_faces_from_the_field_in_its_middle_eV": [-0.53, 0.29], "k_mesh": [4, 4, 1], "largest_force_eV_per_angstrom": 0.08, "relaxation_settled": true, "thickest_mixed_layer_angstrom": 0.1, "contact_atoms": 36, "contact_atoms_over_3.6_angstrom_from_the_semiconductors": 27, "structure_from_the_learned_potential": {"lattice_angstrom": [[-1.519, 6.128, 0.0], [-9.115, 0.0, 0.0], [-1.988, -1.808, 40.546]], "species": ["Ge", "Ge", "Ge", "Ge", "Ge", "Ba", "Ba", "Ba", "Ba", "O", "Ge", "O", "O", "O", "O", "Ga", "Ga", "Ga", "O", "O", "O", "Ga", "Ga", "Ga", "O", "O", "O", "O", "O", "O", "Ga", "Ga", "Ga", "O", "O", "O", "Ga", "Ga", "Ga", "O", "O", "O", "O", "O", "O", "Ga", "Ga", "Ga", "O", "O", "O", "Ga", "Ga", "Ga", "O", "O", "O", "O", "O", "O", "Ga", "Ga", "Ga", "O", "O", "O", "Ga", "Ga", "Ga", "O", "O", "O", "O", "O", "O", "Ga", "Ga", "Ga", "O", "O", "O", "Ga", "Ga", "Ga", "O", "O", "O", "O", "O", "O", "Ga", "Ga", "Ga", "O", "O", "O", "Ga", "Ga", "Ga", "O", "O", "O", "O", "O", "O", "Ga", "Ga", "Ga", "O", "O", "O", "Ga", "Ga", "Ga", "O", "O", "O", "O", "O", "O", "Ga", "Ga", "Ga", "Ga", "O", "O", "O", "Ga", "Ga", "O", "O", "O", "Ge", "Ba", "Ba", "Ba", "Ge", "Ge", "Ge", "Ge", "Ge", "Ge", "Ge", "Ge", "Ge", "Ge", "Ge", "Ge", "Ba", "Ba", "Ge", "Ge", "Ge", "Ge", "Ge", "Ge", "Ge", "Ge"], "cartesian_positions_angstrom": [[-6.952, 5.117, -16.59], [-0.953, 2.618, -16.553], [-7.745, 2.755, -15.601], [-1.491, 0.419, -15.512], [-4.001, 0.855, -15.647], [-4.595, 3.946, -14.691], [-9.551, 4.782, -13.73], [-2.569, 1.273, -12.482], [-6.505, 1.583, -12.463], [-1.568, 3.562, -12.095], [-6.534, 4.82, -11.99], [-4.901, 3.801, -11.955], [-4.604, 0.122, -10.83], [-7.548, 0.086, -10.785], [-1.549, 0.097, -10.65], [-1.491, 3.428, -10.268], [-7.6, 3.481, -10.166], [-4.576, 3.372, -10.13], [-3.051, 2.353, -10.034], [-9.078, 2.381, -10.007], [-6.091, 2.303, -9.921], [-9.086, 0.43, -9.654], [-6.125, 0.419, -9.452], [-2.973, 0.445, -9.412], [-1.513, 4.676, -8.894], [-4.596, 4.674, -8.839], [-7.593, 4.699, -8.759], [-4.536, 0.63, -8.163], [-7.621, 0.613, -8.135], [-1.519, 0.614, -8.084], [-9.122, 4.848, -7.41], [-3.022, 4.85, -7.422], [-6.085, 4.832, -7.383], [-3.04, 2.93, -7.188], [-9.115, 2.937, -7.146], [-6.081, 2.915, -7.148], [-7.608, 1.937, -6.806], [-4.554, 1.95, -6.803], [-1.518, 1.96, -6.794], [-1.519, 5.192, -6.277], [-7.597, 5.234, -6.259], [-4.556, 5.192, -6.278], [-7.6, 1.48, -5.041], [-4.552, 1.482, -5.046], [-1.522, 1.487, -5.036], [-1.519, 4.751, -4.484], [-7.596, 4.751, -4.484], [-4.557, 4.751, -4.484], [-9.115, 3.757, -4.196], [-6.076, 3.757, -4.196], [-3.038, 3.757, -4.196], [-9.115, 1.848, -3.866], [-6.076, 1.848, -3.866], [-3.038, 1.848, -3.866], [-1.519, 6.085, -3.178], [-7.596, 6.085, -3.178], [-4.557, 6.085, -3.178], [-7.596, 2.013, -2.462], [-4.557, 2.013, -2.462], [-1.519, 2.013, -2.462], [-7.596, 0.123, -1.775], [-4.557, 0.123, -1.775], [-1.519, 0.123, -1.775], [-9.115, 4.341, -1.445], [-6.076, 4.341, -1.445], [-3.038, 4.341, -1.445], [-7.596, 3.348, -1.156], [-4.557, 3.348, -1.156], [-1.519, 3.348, -1.156], [-9.115, 0.476, -0.616], [-6.076, 0.476, -0.616], [-3.038, 0.476, -0.616], [-7.596, 2.88, 0.616], [-4.557, 2.88, 0.616], [-1.519, 2.88, 0.616], [-9.115, 0.008, 1.156], [-6.076, 0.008, 1.156], [-3.038, 0.008, 1.156], [-9.115, 5.143, 1.445], [-6.076, 5.143, 1.445], [-3.038, 5.143, 1.445], [-9.115, 3.233, 1.775], [-6.076, 3.233, 1.775], [-3.038, 3.233, 1.775], [-9.115, 1.343, 2.462], [-6.076, 1.343, 2.462], [-3.038, 1.343, 2.462], [-7.596, 3.399, 3.178], [-4.557, 3.399, 3.178], [-1.519, 3.399, 3.178], [-7.596, 1.509, 3.866], [-4.557, 1.509, 3.866], [-1.519, 1.509, 3.866], [-9.115, 5.727, 4.196], [-6.076, 5.727, 4.196], [-3.038, 5.727, 4.196], [-7.596, 4.734, 4.484], [-4.557, 4.734, 4.484], [-1.519, 4.734, 4.484], [-9.136, 1.858, 5.087], [-6.055, 1.834, 5.091], [-3.039, 1.974, 4.968], [-7.595, 4.309, 6.278], [-4.507, 4.239, 6.286], [-1.57, 4.278, 6.306], [-3.057, 1.616, 6.677], [-6.072, 1.383, 6.864], [-9.116, 1.474, 6.874], [-7.623, 0.427, 7.158], [-1.613, 0.539, 7.263], [-4.452, 0.47, 7.247], [-6.065, 4.578, 7.401], [-3.037, 4.714, 7.461], [-9.137, 4.645, 7.453], [-6.04, 2.746, 8.163], [-9.15, 2.8, 8.183], [-3.085, 2.519, 8.357], [-7.591, 4.859, 8.784], [-4.543, 4.867, 8.81], [-1.614, 4.824, 8.873], [-3.06, 0.595, 9.05], [-7.584, 3.003, 9.506], [-4.626, 2.969, 9.755], [-1.587, 3.036, 9.793], [-7.649, 1.15, 9.891], [-4.566, 0.969, 10.135], [-1.617, 1.026, 10.177], [-7.719, 6.093, 10.21], [-1.53, 6.11, 10.348], [-6.135, 3.385, 10.791], [-9.094, 3.286, 10.838], [-3.138, 3.404, 10.913], [-9.062, 4.879, 11.935], [-4.87, 5.428, 11.933], [-7.379, 1.99, 12.752], [-2.297, 3.326, 13.606], [-0.908, 0.554, 14.516], [-5.936, 4.148, 14.803], [-3.21, 0.235, 15.574], [-8.464, 3.526, 15.523], [-10.131, 5.402, 16.134], [-4.71, 2.358, 16.13], [-6.648, 0.856, 17.043], [-2.854, 3.855, 17.184], [-8.111, 2.87, 17.894], [-4.332, 5.885, 18.009], [-6.871, 5.227, 18.53], [-1.45, 2.157, 18.427], [-10.171, 5.75, 19.724], [-5.062, 2.511, 19.829], [-6.828, 5.155, 21.112], [-1.494, 2.288, 20.92], [-8.082, 2.698, 21.692], [-4.409, 6.252, 21.558], [-6.733, 0.416, 22.676], [-2.945, 4.15, 22.015], [-10.36, 5.282, 23.384], [-4.526, 2.816, 23.358]]}, "structure_relaxed_in_r2scan": {"lattice_angstrom": [[-1.519, 6.128, 0.0], [-9.115, 0.0, 0.0], [-1.923, -1.81, 40.619]], "species": ["Ge", "Ge", "Ge", "Ge", "Ge", "Ba", "Ba", "Ba", "Ba", "O", "Ge", "O", "O", "O", "O", "Ga", "Ga", "Ga", "O", "O", "O", "Ga", "Ga", "Ga", "O", "O", "O", "O", "O", "O", "Ga", "Ga", "Ga", "O", "O", "O", "Ga", "Ga", "Ga", "O", "O", "O", "O", "O", "O", "Ga", "Ga", "Ga", "O", "O", "O", "Ga", "Ga", "Ga", "O", "O", "O", "O", "O", "O", "Ga", "Ga", "Ga", "O", "O", "O", "Ga", "Ga", "Ga", "O", "O", "O", "O", "O", "O", "Ga", "Ga", "Ga", "O", "O", "O", "Ga", "Ga", "Ga", "O", "O", "O", "O", "O", "O", "Ga", "Ga", "Ga", "O", "O", "O", "Ga", "Ga", "Ga", "O", "O", "O", "O", "O", "O", "Ga", "Ga", "Ga", "O", "O", "O", "Ga", "Ga", "Ga", "O", "O", "O", "O", "O", "O", "Ga", "Ga", "Ga", "Ga", "O", "O", "O", "Ga", "Ga", "O", "O", "O", "Ge", "Ba", "Ba", "Ba", "Ge", "Ge", "Ge", "Ge", "Ge", "Ge", "Ge", "Ge", "Ge", "Ge", "Ge", "Ge", "Ba", "Ba", "Ge", "Ge", "Ge", "Ge", "Ge", "Ge", "Ge", "Ge"], "cartesian_positions_angstrom": [[-7.018, 5.094, -16.552], [-0.976, 2.64, -16.543], [-7.765, 2.643, -15.524], [-1.498, 0.436, -15.484], [-4.081, 0.843, -15.586], [-4.632, 3.946, -14.793], [-9.571, 4.771, -13.923], [-2.476, 1.317, -12.554], [-6.476, 1.562, -12.514], [-1.51, 3.608, -12.089], [-6.55, 4.841, -11.968], [-4.94, 3.813, -11.945], [-4.579, 0.122, -10.781], [-7.522, 0.108, -10.738], [-1.543, 0.092, -10.638], [-1.477, 3.446, -10.283], [-7.592, 3.467, -10.155], [-4.562, 3.372, -10.146], [-3.034, 2.367, -10.023], [-9.078, 2.387, -9.952], [-6.073, 2.316, -9.882], [-9.082, 0.434, -9.671], [-6.115, 0.434, -9.441], [-2.98, 0.446, -9.45], [-1.503, 4.68, -8.869], [-4.585, 4.671, -8.825], [-7.584, 4.696, -8.734], [-4.53, 0.633, -8.136], [-7.609, 0.618, -8.102], [-1.535, 0.617, -8.072], [-9.123, 4.86, -7.418], [-3.022, 4.865, -7.441], [-6.079, 4.847, -7.392], [-3.038, 2.948, -7.142], [-9.114, 2.951, -7.097], [-6.08, 2.932, -7.096], [-7.606, 1.948, -6.803], [-4.551, 1.96, -6.806], [-1.518, 1.963, -6.803], [-1.521, 5.199, -6.263], [-7.594, 5.237, -6.242], [-4.554, 5.195, -6.262], [-7.598, 1.496, -5.023], [-4.552, 1.499, -5.03], [-1.521, 1.503, -5.024], [-1.519, 4.751, -4.484], [-7.596, 4.751, -4.484], [-4.557, 4.751, -4.484], [-9.115, 3.757, -4.196], [-6.076, 3.757, -4.196], [-3.038, 3.757, -4.196], [-9.115, 1.848, -3.866], [-6.076, 1.848, -3.866], [-3.038, 1.848, -3.866], [-1.519, 6.085, -3.178], [-7.596, 6.085, -3.178], [-4.557, 6.085, -3.178], [-7.596, 2.013, -2.462], [-4.557, 2.013, -2.462], [-1.519, 2.013, -2.462], [-7.596, 0.123, -1.775], [-4.557, 0.123, -1.775], [-1.519, 0.123, -1.775], [-9.115, 4.341, -1.445], [-6.076, 4.341, -1.445], [-3.038, 4.341, -1.445], [-7.596, 3.348, -1.156], [-4.557, 3.348, -1.156], [-1.519, 3.348, -1.156], [-9.115, 0.476, -0.616], [-6.076, 0.476, -0.616], [-3.038, 0.476, -0.616], [-7.596, 2.88, 0.616], [-4.557, 2.88, 0.616], [-1.519, 2.88, 0.616], [-9.115, 0.008, 1.156], [-6.076, 0.008, 1.156], [-3.038, 0.008, 1.156], [-9.115, 5.143, 1.445], [-6.076, 5.143, 1.445], [-3.038, 5.143, 1.445], [-9.115, 3.233, 1.775], [-6.076, 3.233, 1.775], [-3.038, 3.233, 1.775], [-9.115, 1.343, 2.462], [-6.076, 1.343, 2.462], [-3.038, 1.343, 2.462], [-7.596, 3.399, 3.178], [-4.557, 3.399, 3.178], [-1.519, 3.399, 3.178], [-7.596, 1.509, 3.866], [-4.557, 1.509, 3.866], [-1.519, 1.509, 3.866], [-9.115, 5.727, 4.196], [-6.076, 5.727, 4.196], [-3.038, 5.727, 4.196], [-7.596, 4.734, 4.484], [-4.557, 4.734, 4.484], [-1.519, 4.734, 4.484], [-9.129, 1.846, 5.055], [-6.06, 1.826, 5.065], [-3.039, 1.936, 4.962], [-7.594, 4.293, 6.263], [-4.512, 4.239, 6.267], [-1.567, 4.263, 6.282], [-3.056, 1.578, 6.69], [-6.075, 1.385, 6.862], [-9.111, 1.471, 6.864], [-7.62, 0.416, 7.118], [-1.589, 0.52, 7.205], [-4.475, 0.453, 7.21], [-6.071, 4.572, 7.411], [-3.035, 4.712, 7.447], [-9.137, 4.632, 7.464], [-6.036, 2.745, 8.149], [-9.134, 2.791, 8.163], [-3.087, 2.483, 8.352], [-7.596, 4.854, 8.785], [-4.542, 4.872, 8.774], [-1.611, 4.806, 8.831], [-3.065, 0.579, 9.109], [-7.585, 2.995, 9.527], [-4.63, 2.944, 9.774], [-1.591, 3.025, 9.8], [-7.638, 1.143, 9.878], [-4.573, 0.962, 10.145], [-1.578, 1.028, 10.14], [-7.718, 6.081, 10.252], [-1.513, 6.106, 10.316], [-6.142, 3.363, 10.784], [-9.097, 3.28, 10.811], [-3.136, 3.398, 10.879], [-9.134, 4.846, 11.962], [-4.827, 5.361, 12.025], [-7.448, 1.95, 12.849], [-2.377, 3.161, 13.769], [-1.012, 0.314, 14.345], [-6.026, 4.167, 14.795], [-3.273, 0.161, 15.54], [-8.49, 3.604, 15.468], [-10.138, 5.453, 16.064], [-4.794, 2.331, 16.09], [-6.681, 0.965, 17.18], [-2.832, 3.938, 17.23], [-8.094, 3.07, 17.872], [-4.327, 5.938, 18.0], [-6.856, 5.316, 18.673], [-1.388, 2.296, 18.485], [-10.186, 5.816, 19.76], [-5.017, 2.559, 19.854], [-6.753, 5.148, 21.221], [-1.465, 2.39, 20.963], [-8.025, 2.66, 21.806], [-4.402, 6.336, 21.614], [-6.687, 0.354, 22.795], [-2.957, 4.202, 22.016], [-10.368, 5.23, 23.474], [-4.501, 2.856, 23.448]]}}, {"contact_face": "(001)", "contact_strains_percent": [2.8, -6.4], "area_angstrom2": 74.5, "formula": "Ba14Ga64Ge58O101", "electron_barrier_eV": -0.09, "hole_barrier_eV": 4.27, "interface_energy_J_per_m2": -0.79, "rough_electron_barriers_at_the_semiconductors_upper_and_lower_faces_from_the_field_in_its_middle_eV": [0.04, -0.21], "k_mesh": [4, 2, 1], "largest_force_eV_per_angstrom": 0.071, "relaxation_settled": true, "thickest_mixed_layer_angstrom": 0.1, "contact_atoms": 72, "contact_atoms_over_3.6_angstrom_from_the_semiconductors": 59, "structure_from_the_learned_potential": {"lattice_angstrom": [[-6.077, 0.0, 0.0], [0.0, -12.256, 0.0], [3.012, 2.519, 47.348]], "species": ["Ge", "Ge", "Ge", "Ge", "Ge", "Ge", "Ba", "Ge", "Ba", "Ba", "Ba", "Ge", "O", "O", "O", "O", "O", "O", "O", "O", "Ga", "Ga", "O", "Ga", "Ga", "O", "O", "O", "Ga", "Ga", "Ga", "Ga", "O", "O", "O", "O", "O", "O", "O", "O", "Ga", "Ga", "Ga", "Ga", "O", "O", "O", "O", "Ga", "Ga", "Ga", "Ga", "O", "O", "O", "O", "O", "O", "O", "O", "Ga", "Ga", "Ga", "Ga", "O", "O", "O", "O", "Ga", "Ga", "Ga", "Ga", "O", "O", "O", "O", "O", "O", "O", "O", "Ga", "Ga", "Ga", "Ga", "O", "O", "O", "O", "Ga", "Ga", "Ga", "Ga", "O", "O", "O", "O", "O", "O", "O", "O", "Ga", "Ga", "Ga", "Ga", "O", "O", "O", "O", "Ga", "Ga", "Ga", "Ga", "O", "O", "O", "O", "O", "O", "O", "O", "Ga", "Ga", "Ga", "Ga", "O", "O", "O", "O", "Ga", "Ga", "Ga", "Ga", "O", "O", "O", "O", "O", "O", "O", "O", "Ga", "Ga", "Ga", "Ga", "O", "O", "O", "O", "Ga", "Ga", "Ga", "Ga", "O", "O", "O", "O", "O", "O", "O", "O", "Ga", "Ga", "Ga", "Ga", "O", "O", "O", "Ga", "Ga", "Ga", "O", "Ga", "O", "O", "O", "O", "Ge", "O", "Ge", "Ba", "Ba", "Ba", "Ba", "Ge", "Ge", "Ge", "Ge", "Ge", "Ge", "Ge", "Ge", "Ge", "Ge", "Ge", "Ge", "Ge", "Ge", "Ge", "Ge", "Ge", "Ge", "Ba", "Ba", "Ba", "Ge", "Ge", "Ge", "Ge", "Ge", "Ge", "Ge", "Ge", "Ge", "Ge", "Ge", "Ge", "Ge", "Ge", "Ge", "Ge", "Ge", "Ge", "Ba", "Ba", "Ba", "Ge", "Ge", "Ge", "Ge", "Ge", "Ge", "Ge", "Ge", "Ge", "Ge", "Ge", "Ge"], "cartesian_positions_angstrom": [[-3.55, -7.89, -16.429], [-5.65, -3.736, -16.242], [-1.496, -11.849, -16.004], [-5.412, -6.2, -15.458], [-1.378, -2.098, -15.217], [-3.389, -10.097, -15.111], [-2.85, -7.18, -13.237], [-1.541, -3.327, -12.951], [-4.671, -4.31, -12.739], [-3.034, -0.299, -12.761], [-6.042, -10.624, -12.572], [-5.997, -7.212, -12.185], [-0.168, -2.43, -12.022], [-2.951, -2.58, -11.93], [-1.278, -8.464, -11.787], [-4.657, -8.44, -11.801], [-4.569, -12.062, -10.816], [-1.514, -12.026, -10.819], [-3.111, -5.984, -10.796], [-6.063, -6.123, -10.695], [-0.068, -2.74, -10.177], [-3.042, -2.865, -10.061], [-4.627, -3.796, -10.05], [-1.495, -8.941, -9.988], [-4.517, -8.914, -10.005], [-3.015, -9.915, -9.936], [-6.04, -9.949, -9.9], [-1.509, -3.834, -9.88], [-1.604, -5.729, -9.6], [-3.038, -11.824, -9.562], [-6.077, -11.875, -9.558], [-4.532, -5.715, -9.492], [-3.045, -1.451, -8.897], [-0.01, -1.448, -8.888], [-1.537, -7.552, -8.817], [-4.548, -7.575, -8.782], [-6.064, -5.517, -8.154], [-4.549, -11.655, -8.147], [-1.526, -11.654, -8.145], [-3.047, -5.498, -8.133], [-4.553, -1.269, -7.409], [-1.519, -1.268, -7.404], [-0.003, -7.374, -7.38], [-3.042, -7.395, -7.367], [-4.552, -3.193, -7.222], [-0.009, -9.318, -7.173], [-3.04, -9.327, -7.166], [-1.518, -3.182, -7.169], [-6.074, -4.181, -6.828], [-4.565, -10.319, -6.81], [-1.522, -10.324, -6.804], [-3.035, -4.166, -6.798], [-4.559, -7.03, -6.258], [-3.038, -0.929, -6.282], [-1.522, -7.027, -6.263], [0.004, -0.926, -6.285], [-4.56, -10.774, -5.051], [-3.04, -4.639, -5.048], [-1.519, -10.78, -5.047], [0.002, -4.628, -5.061], [-4.557, -7.505, -4.484], [-3.038, -1.377, -4.484], [-1.519, -7.505, -4.484], [0.0, -1.377, -4.484], [-4.557, -2.371, -4.196], [-3.038, -8.498, -4.196], [-1.519, -2.371, -4.196], [0.0, -8.498, -4.196], [-4.557, -4.28, -3.866], [-3.038, -10.408, -3.866], [-1.519, -4.28, -3.866], [0.0, -10.408, -3.866], [-4.557, -6.171, -3.178], [-3.038, -0.043, -3.178], [-1.519, -6.171, -3.178], [0.0, -0.043, -3.178], [-4.557, -10.242, -2.462], [-3.038, -4.115, -2.462], [-1.519, -10.242, -2.462], [0.0, -4.115, -2.462], [-4.557, -12.133, -1.775], [-3.038, -6.005, -1.775], [-1.519, -12.133, -1.775], [0.0, -6.005, -1.775], [-4.557, -1.787, -1.445], [-3.038, -7.915, -1.445], [-1.519, -1.787, -1.445], [0.0, -7.915, -1.445], [-4.557, -8.908, -1.156], [-3.038, -2.78, -1.156], [-1.519, -8.908, -1.156], [0.0, -2.78, -1.156], [-4.557, -5.652, -0.616], [-3.038, -11.78, -0.616], [-1.519, -5.652, -0.616], [0.0, -11.78, -0.616], [-4.557, -9.376, 0.616], [-3.038, -3.248, 0.616], [-1.519, -9.376, 0.616], [0.0, -3.248, 0.616], [-4.557, -6.119, 1.156], [-3.038, -12.247, 1.156], [-1.519, -6.119, 1.156], [0.0, -12.247, 1.156], [-4.557, -0.985, 1.445], [-3.038, -7.113, 1.445], [-1.519, -0.985, 1.445], [0.0, -7.113, 1.445], [-4.557, -2.894, 1.775], [-3.038, -9.022, 1.775], [-1.519, -2.894, 1.775], [0.0, -9.022, 1.775], [-4.557, -4.785, 2.462], [-3.038, -10.913, 2.462], [-1.519, -4.785, 2.462], [0.0, -10.913, 2.462], [-4.557, -8.857, 3.178], [-3.038, -2.729, 3.178], [-1.519, -8.857, 3.178], [0.0, -2.729, 3.178], [-4.557, -10.747, 3.866], [-3.038, -4.619, 3.866], [-1.519, -10.747, 3.866], [0.0, -4.619, 3.866], [-4.557, -0.401, 4.196], [-3.038, -6.529, 4.196], [-1.519, -0.401, 4.196], [0.0, -6.529, 4.196], [-4.557, -7.522, 4.484], [-3.038, -1.394, 4.484], [-1.519, -7.522, 4.484], [0.0, -1.394, 4.484], [-4.557, -4.268, 5.054], [-3.035, -10.378, 5.047], [-1.52, -4.258, 5.04], [-0.002, -10.38, 5.052], [-4.562, -7.989, 6.27], [-3.034, -1.861, 6.264], [-1.523, -7.964, 6.28], [0.0, -1.877, 6.256], [-1.522, -4.729, 6.791], [-3.031, -10.841, 6.808], [-4.559, -4.716, 6.823], [-6.073, -10.817, 6.825], [-4.555, -11.822, 7.147], [-0.006, -5.701, 7.175], [-3.038, -5.698, 7.18], [-1.512, -11.813, 7.192], [-3.039, -7.613, 7.402], [-1.524, -1.483, 7.383], [-4.549, -1.498, 7.387], [-0.008, -7.625, 7.419], [-3.009, -9.511, 8.15], [-1.534, -3.409, 8.132], [-4.537, -3.389, 8.158], [-0.04, -9.497, 8.171], [-0.016, -1.336, 8.734], [-4.536, -7.441, 8.789], [-3.036, -1.315, 8.818], [-1.52, -7.429, 8.889], [-4.521, -9.275, 9.495], [-0.027, -3.194, 9.455], [-2.971, -3.198, 9.565], [-1.594, -9.315, 9.619], [-4.642, -11.122, 9.891], [-5.989, -5.053, 9.983], [-3.026, -5.111, 10.095], [-1.459, -6.065, 10.123], [-6.08, -0.089, 10.086], [-4.504, -6.228, 10.2], [-1.554, -11.302, 10.187], [-3.175, -0.009, 10.161], [-0.004, -8.958, 10.752], [-4.561, -2.89, 10.754], [-1.455, -2.846, 10.755], [-3.084, -8.985, 10.818], [-4.66, -1.318, 11.735], [-1.113, -6.57, 11.912], [-5.606, -7.612, 12.006], [-5.34, -10.649, 12.712], [-5.591, -4.4, 12.689], [-1.731, -1.374, 12.827], [-2.606, -8.079, 13.243], [-2.954, -11.254, 14.932], [-5.263, -7.003, 15.151], [-1.385, -3.292, 15.249], [-4.933, -9.515, 15.955], [-3.128, -1.392, 16.036], [-1.104, -5.543, 16.258], [-3.375, -6.426, 16.688], [-5.43, -2.336, 16.423], [-1.113, -10.534, 16.411], [-4.428, -4.326, 17.735], [-0.313, -0.338, 17.67], [-2.192, -8.551, 17.654], [-0.523, -5.272, 18.676], [-2.577, -1.124, 18.466], [-4.449, -9.384, 18.44], [-2.512, -3.513, 19.171], [-4.496, 0.47, 19.113], [-0.308, -7.741, 19.142], [-3.508, -6.546, 20.38], [0.396, -2.498, 20.434], [-1.593, -10.635, 20.378], [-2.497, -3.526, 21.727], [-4.505, 0.501, 21.649], [-0.296, -7.702, 21.7], [-0.559, -5.273, 22.343], [-2.676, -1.145, 22.41], [-4.49, -9.374, 22.335], [-4.388, -4.374, 23.133], [-0.371, -0.297, 23.033], [-2.206, -8.522, 23.095], [-3.238, -6.414, 24.061], [-5.398, -2.27, 24.121], [-1.188, -10.517, 24.174], [-0.992, -5.516, 24.856], [-3.126, -1.409, 24.899], [-4.97, -9.647, 24.807], [-5.128, -7.266, 25.475], [-1.225, -3.096, 25.518], [-3.146, -11.273, 25.577], [-4.099, -4.236, 26.804], [0.012, -0.148, 26.868], [-1.949, -8.297, 26.742], [-5.106, -7.278, 28.028], [-1.224, -3.094, 28.083], [-3.162, -11.208, 28.122], [-1.014, -5.584, 28.492], [-3.153, -1.386, 28.654], [-5.06, -9.613, 28.865], [-3.21, -6.458, 29.47], [-5.38, -2.273, 29.524], [-1.244, -10.455, 29.578], [-4.321, -4.414, 30.563], [-0.353, -0.281, 30.768], [-2.254, -8.462, 30.826]]}, "structure_relaxed_in_r2scan": {"lattice_angstrom": [[-6.077, 0.0, 0.0], [0.0, -12.256, 0.0], [2.956, 2.671, 47.313]], "species": ["Ge", "Ge", "Ge", "Ge", "Ge", "Ge", "Ba", "Ge", "Ba", "Ba", "Ba", "Ge", "O", "O", "O", "O", "O", "O", "O", "O", "Ga", "Ga", "O", "Ga", "Ga", "O", "O", "O", "Ga", "Ga", "Ga", "Ga", "O", "O", "O", "O", "O", "O", "O", "O", "Ga", "Ga", "Ga", "Ga", "O", "O", "O", "O", "Ga", "Ga", "Ga", "Ga", "O", "O", "O", "O", "O", "O", "O", "O", "Ga", "Ga", "Ga", "Ga", "O", "O", "O", "O", "Ga", "Ga", "Ga", "Ga", "O", "O", "O", "O", "O", "O", "O", "O", "Ga", "Ga", "Ga", "Ga", "O", "O", "O", "O", "Ga", "Ga", "Ga", "Ga", "O", "O", "O", "O", "O", "O", "O", "O", "Ga", "Ga", "Ga", "Ga", "O", "O", "O", "O", "Ga", "Ga", "Ga", "Ga", "O", "O", "O", "O", "O", "O", "O", "O", "Ga", "Ga", "Ga", "Ga", "O", "O", "O", "O", "Ga", "Ga", "Ga", "Ga", "O", "O", "O", "O", "O", "O", "O", "O", "Ga", "Ga", "Ga", "Ga", "O", "O", "O", "O", "Ga", "Ga", "Ga", "Ga", "O", "O", "O", "O", "O", "O", "O", "O", "Ga", "Ga", "Ga", "Ga", "O", "O", "O", "Ga", "Ga", "Ga", "O", "Ga", "O", "O", "O", "O", "Ge", "O", "Ge", "Ba", "Ba", "Ba", "Ba", "Ge", "Ge", "Ge", "Ge", "Ge", "Ge", "Ge", "Ge", "Ge", "Ge", "Ge", "Ge", "Ge", "Ge", "Ge", "Ge", "Ge", "Ge", "Ba", "Ba", "Ba", "Ge", "Ge", "Ge", "Ge", "Ge", "Ge", "Ge", "Ge", "Ge", "Ge", "Ge", "Ge", "Ge", "Ge", "Ge", "Ge", "Ge", "Ge", "Ba", "Ba", "Ba", "Ge", "Ge", "Ge", "Ge", "Ge", "Ge", "Ge", "Ge", "Ge", "Ge", "Ge", "Ge"], "cartesian_positions_angstrom": [[-3.463, -7.966, -16.46], [-5.676, -3.865, -16.11], [-1.451, -11.845, -15.939], [-5.261, -6.35, -15.426], [-1.337, -2.093, -15.239], [-3.301, -10.132, -15.124], [-2.851, -7.28, -13.431], [-1.494, -3.284, -12.973], [-4.611, -4.352, -12.802], [-3.15, -0.362, -12.873], [-6.113, -10.54, -12.687], [-6.079, -7.125, -12.15], [-0.104, -2.438, -12.002], [-2.918, -2.588, -11.902], [-1.315, -8.416, -11.751], [-4.712, -8.346, -11.807], [-4.59, -12.045, -10.808], [-1.547, -12.008, -10.823], [-3.114, -5.965, -10.73], [-6.074, -6.106, -10.606], [-0.048, -2.746, -10.183], [-3.028, -2.86, -10.07], [-4.611, -3.785, -9.973], [-1.522, -8.931, -9.993], [-4.548, -8.884, -10.049], [-3.052, -9.889, -9.888], [-6.061, -9.927, -9.876], [-1.496, -3.811, -9.8], [-1.611, -5.712, -9.595], [-3.06, -11.812, -9.619], [-6.102, -11.862, -9.617], [-4.534, -5.7, -9.477], [-3.046, -1.442, -8.88], [-0.019, -1.435, -8.877], [-1.543, -7.556, -8.774], [-4.551, -7.581, -8.754], [-6.055, -5.511, -8.095], [-4.554, -11.65, -8.132], [-1.53, -11.645, -8.136], [-3.049, -5.497, -8.084], [-4.557, -1.243, -7.434], [-1.524, -1.245, -7.431], [-0.003, -7.368, -7.389], [-3.041, -7.391, -7.376], [-4.555, -3.164, -7.15], [-0.008, -9.308, -7.109], [-3.037, -9.318, -7.097], [-1.52, -3.156, -7.098], [-6.076, -4.161, -6.822], [-4.563, -10.318, -6.821], [-1.52, -10.326, -6.811], [-3.037, -4.15, -6.796], [-4.558, -7.03, -6.238], [-3.041, -0.919, -6.267], [-1.522, -7.024, -6.241], [0.0, -0.917, -6.27], [-4.559, -10.76, -5.033], [-3.04, -4.621, -5.026], [-1.519, -10.767, -5.027], [0.002, -4.613, -5.035], [-4.557, -7.505, -4.484], [-3.038, -1.377, -4.484], [-1.519, -7.505, -4.484], [0.0, -1.377, -4.484], [-4.557, -2.371, -4.196], [-3.038, -8.498, -4.196], [-1.519, -2.371, -4.196], [0.0, -8.498, -4.196], [-4.557, -4.28, -3.866], [-3.038, -10.408, -3.866], [-1.519, -4.28, -3.866], [0.0, -10.408, -3.866], [-4.557, -6.171, -3.178], [-3.038, -0.043, -3.178], [-1.519, -6.171, -3.178], [0.0, -0.043, -3.178], [-4.557, -10.242, -2.462], [-3.038, -4.115, -2.462], [-1.519, -10.242, -2.462], [0.0, -4.115, -2.462], [-4.557, -12.133, -1.775], [-3.038, -6.005, -1.775], [-1.519, -12.133, -1.775], [0.0, -6.005, -1.775], [-4.557, -1.787, -1.445], [-3.038, -7.915, -1.445], [-1.519, -1.787, -1.445], [0.0, -7.915, -1.445], [-4.557, -8.908, -1.156], [-3.038, -2.78, -1.156], [-1.519, -8.908, -1.156], [0.0, -2.78, -1.156], [-4.557, -5.652, -0.616], [-3.038, -11.78, -0.616], [-1.519, -5.652, -0.616], [0.0, -11.78, -0.616], [-4.557, -9.376, 0.616], [-3.038, -3.248, 0.616], [-1.519, -9.376, 0.616], [0.0, -3.248, 0.616], [-4.557, -6.119, 1.156], [-3.038, -12.247, 1.156], [-1.519, -6.119, 1.156], [0.0, -12.247, 1.156], [-4.557, -0.985, 1.445], [-3.038, -7.113, 1.445], [-1.519, -0.985, 1.445], [0.0, -7.113, 1.445], [-4.557, -2.894, 1.775], [-3.038, -9.022, 1.775], [-1.519, -2.894, 1.775], [0.0, -9.022, 1.775], [-4.557, -4.785, 2.462], [-3.038, -10.913, 2.462], [-1.519, -4.785, 2.462], [0.0, -10.913, 2.462], [-4.557, -8.857, 3.178], [-3.038, -2.729, 3.178], [-1.519, -8.857, 3.178], [0.0, -2.729, 3.178], [-4.557, -10.747, 3.866], [-3.038, -4.619, 3.866], [-1.519, -10.747, 3.866], [0.0, -4.619, 3.866], [-4.557, -0.401, 4.196], [-3.038, -6.529, 4.196], [-1.519, -0.401, 4.196], [0.0, -6.529, 4.196], [-4.557, -7.522, 4.484], [-3.038, -1.394, 4.484], [-1.519, -7.522, 4.484], [0.0, -1.394, 4.484], [-4.557, -4.285, 5.035], [-3.036, -10.402, 5.027], [-1.522, -4.278, 5.022], [-0.003, -10.404, 5.03], [-4.562, -8.009, 6.246], [-3.04, -1.886, 6.241], [-1.526, -7.98, 6.257], [-0.005, -1.897, 6.237], [-1.527, -4.756, 6.79], [-3.038, -10.863, 6.808], [-4.566, -4.744, 6.819], [-6.076, -10.847, 6.82], [-4.559, -11.862, 7.08], [-0.009, -5.736, 7.113], [-3.044, -5.729, 7.131], [-1.518, -11.85, 7.132], [-3.041, -7.648, 7.414], [-1.533, -1.518, 7.396], [-4.555, -1.532, 7.4], [-0.011, -7.663, 7.426], [-3.016, -9.532, 8.116], [-1.542, -3.435, 8.107], [-4.551, -3.422, 8.137], [-0.04, -9.524, 8.129], [-0.021, -1.358, 8.725], [-4.554, -7.461, 8.759], [-3.048, -1.348, 8.783], [-1.524, -7.455, 8.848], [-4.53, -9.317, 9.509], [-0.047, -3.229, 9.465], [-2.991, -3.236, 9.578], [-1.606, -9.347, 9.644], [-4.638, -11.174, 9.818], [-6.024, -5.1, 9.934], [-3.039, -5.161, 10.067], [-1.478, -6.125, 10.138], [-6.09, -0.093, 10.096], [-4.533, -6.26, 10.206], [-1.578, -11.332, 10.126], [-3.186, -0.048, 10.163], [-0.01, -9.022, 10.713], [-4.588, -2.93, 10.718], [-1.484, -2.888, 10.728], [-3.098, -8.992, 10.766], [-4.681, -1.358, 11.752], [-1.103, -6.66, 11.897], [-5.57, -7.685, 12.002], [-5.351, -10.686, 12.874], [-5.725, -4.436, 12.747], [-1.732, -1.361, 12.894], [-2.6, -8.029, 13.482], [-2.889, -11.3, 14.934], [-5.292, -6.907, 15.148], [-1.285, -3.214, 15.308], [-4.932, -9.453, 15.912], [-3.019, -1.406, 16.034], [-1.058, -5.486, 16.242], [-3.381, -6.312, 16.668], [-5.338, -2.3, 16.473], [-1.083, -10.524, 16.382], [-4.393, -4.25, 17.804], [-0.258, -0.263, 17.696], [-2.253, -8.443, 17.649], [-0.522, -5.201, 18.675], [-2.548, -1.06, 18.476], [-4.514, -9.292, 18.414], [-2.439, -3.454, 19.169], [-4.45, 0.566, 19.115], [-0.392, -7.644, 19.148], [-3.595, -6.526, 20.387], [0.433, -2.416, 20.442], [-1.557, -10.575, 20.407], [-2.468, -3.516, 21.7], [-4.437, 0.573, 21.664], [-0.396, -7.607, 21.694], [-0.603, -5.216, 22.396], [-2.583, -1.13, 22.384], [-4.58, -9.299, 22.351], [-4.392, -4.339, 23.07], [-0.267, -0.283, 23.058], [-2.28, -8.429, 23.098], [-3.276, -6.341, 24.142], [-5.327, -2.283, 24.19], [-1.246, -10.494, 24.131], [-1.006, -5.477, 24.916], [-3.015, -1.419, 24.875], [-5.006, -9.631, 24.818], [-5.15, -7.255, 25.494], [-1.164, -3.07, 25.59], [-3.148, -11.287, 25.561], [-4.072, -4.207, 26.86], [0.034, -0.118, 26.867], [-1.932, -8.313, 26.726], [-5.071, -7.286, 28.018], [-1.24, -3.091, 28.138], [-3.135, -11.205, 28.125], [-0.938, -5.593, 28.438], [-3.185, -1.358, 28.721], [-5.015, -9.597, 28.898], [-3.132, -6.471, 29.428], [-5.42, -2.275, 29.587], [-1.213, -10.475, 29.588], [-4.241, -4.397, 30.562], [-0.412, -0.265, 30.864], [-2.222, -8.411, 30.825]]}}], "notes_on_the_results": {"notes": ["at electron barriers under 0.31 eV the Fermi level is inside r²SCAN's own conduction band, whose electrons may hold the barrier up", "a negative interface energy may mean that the two crystals gain by reacting, or may come from where a free chemical potential was put in its range. The barrier is that of the arrangements found, and another search could give a different one", "the search could add or remove atoms at the chemical potentials given, as if from a reservoir, and the interface energy includes what that gained; had the two crystals been their only source, with pure elements left over, the same cells would give 0.50 J/m², or less if those elements reacted in turn", "the valence edge is the highest level on the k-mesh, without spin–orbit coupling, so the gap and the hole barrier may be a little over this method's converged values"]}, "run_times": ["structure search with the learned potential PET-MAD, 2 runs (158 to 237 atoms): 664 to 1,495 s each on 16 vCPUs (AMD EPYC).", "r²SCAN relaxation, 2 runs (158 to 237 atoms): 148 to 481 s each on 16 vCPUs (AMD EPYC, Intel Xeon).", "r²SCAN single point (158 atoms): 1,688 s on 16 vCPUs (Intel Xeon).", "r²SCAN single point (237 atoms): 478 s on 60 vCPUs (Intel Xeon)."]}